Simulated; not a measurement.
{"formula": "CoRh3As4", "space_group": "Pm", "property": "Bader charges", "method": {"name": "r²SCAN, with Bader's analysis of the density", "program": "our DFT code", "known_error": "In our tests on over 100 crystals, our DFT code's and VASP's mean charges of an element differed by 0.01 e in the median, and by about 0.3 e at most, in perchlorates, where our DFT code's match a calculation with all the electrons."}, "notes": ["Sites are numbered by element in the order of the structure's list, and are given only where an element's atoms differ by 0.05 e or more.", "A Bader charge is not an oxidation state: in a salt it's usually smaller, and in an alloy it also counts how the atoms share the space.", "Our own script averages the atoms' charges, and gives any maximum of the density on a bond between two like atoms of a non-metal or metalloid to those atoms.", "Electrons between the atoms, as in an electride, count as an atom's unless the density has a maximum there.", "The remaining notes are on the crystal's structure and ground state.", "r²SCAN puts the magnetic metals Cr, Fe and Co too low in energy beside many of their compounds, so one that has been made can seem unstable, most of all where that element is among its competing phases.", "r²SCAN can give a metal moments that are too large, or that the real one lacks, and can choose the wrong order."], "structure": {"cell": {"a": 5.527, "b": 3.605, "c": 6.08, "beta": 89.93}, "sites": [["Co", "1a", 0, 0, 0], ["Rh", "1a", 0.5002, 0, 0.0898], ["Rh", "1b", 0.001, 0.5, 0.5998], ["Rh", "1b", 0.4989, 0.5, 0.4911], ["As", "1a", 0.2972, 0, 0.7152], ["As", "1a", 0.8098, 0, 0.3744], ["As", "1b", 0.1892, 0.5, 0.2006], ["As", "1b", 0.7094, 0.5, 0.8862]], "relaxed_in": "r²SCAN", "starting_structure": "a calculated one from the Open Quantum Materials Database"}, "values": {"mean_charges_e": {"Co": 0.3, "Rh": -0.11, "As": 0.01}, "charges_of_unlike_sites_e": {"As1": 0.02, "As2": 0.04, "As3": -0.05, "As4": 0.02}, "mean_basin_volumes_Å3": {"Co": 10.9, "Rh": 15.4, "As": 16.0}}, "ground_state": {"method": "r²SCAN", "program": "our DFT code", "energy_above_hull_meV_per_atom": 57, "magnetic_order": "ferromagnetic"}, "run_times": {"this_property": ["Our DFT code, r²SCAN single point with Bader charges (8 atoms, 768 k-points, spin-polarised): 2.1 min on 16 vCPUs (AMD EPYC)."]}}